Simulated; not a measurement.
{"material": "amorphous Si₄O₅N₂", "defect": "As in place of Si", "method": "These results are calculated by density functional theory, in the hybrid HSE06 unless a key names another functional. The film is modelled by 6 periodic cells, with no surface, which were chosen from 32 for a low energy, a wide gap and few dangling bonds. First learned NEP potentials quenched them from the melt at about 4 K/ps and a chosen density, with springs against gas molecules, and the learned PET-MAD-S 1.6 annealed those. r²SCAN then aged each by keeping whichever of over 100 local disturbances lowered it, and r²SCAN+rVV10 relaxed it to zero stress. Plain r²SCAN then relaxed its atoms once more. Each site is a random Si atom of a cell. The film only relaxes about the defect, and isn't melted or annealed with it, so an impurity that was there during growth may be bonded otherwise. Our plane-wave PAW DFT code relaxed each charge at fixed volume and spin, first in r²SCAN (500 eV) from distorted starts and from the neighbouring charges' structures, and then in HSE06 (450 eV) from the best of those, at the k-point (¼, ¼, ¼), with Γ too for the band edges. Spin–orbit coupling and zero-point motion are left out. Charged cells have Kumagai and Oba's correction, and vertical levels that of Gake et al., both in our own code, with the film's dielectric constants from perturbation theory in r²SCAN, at Γ in one to three of its cells.", "known_error": "In our tests, mostly on vacancies, H and main-group guests in oxides and nitrides, a site's thermodynamic level in HSE06 moved by 0.05 eV in VASP at the same structures (root mean square), by 0.2 in a cell four times as large, and by 0.2 with 60% more starts, which moved a mean of six sites by 0.1. Most hardly moved, and a few by 1 eV or more. Those starts moved HSE06's vertical levels by 0.4 eV, and formation energies in both HSE06 and r²SCAN by 0.2, apart from two sites in Si₃N₄. Where we compared them, HSE06's gaps of such cells lay from about 1.5 eV under measured ones (SiO₂ and AlN) to about 1 over (Nb₂O₅), so whether a level near an edge is in a real film's gap isn't settled.", "check_against_measurements": "We found no measured level of an identified defect in an amorphous nitride. In HSE06, eleven vertical levels in amorphous oxides were 0.9 eV from measured absorption, photoemission and detrapping energies (root mean square), which misses our bar of 0.6, though an absorption also has the attraction that these leave out. The error in a change was 1.2 eV, against 2.1 for predicting none. HSE06's thermodynamic levels in two silicate glasses failed against redox potentials in melts: under 80% of pairs were in order, and changes were worse than predicting none. A melt compensates each charge and these cells don't, and the errors follow the defect's charge, by about 1 eV for each unit.", "warnings": ["Some of these results are doubtful; see the notes after them."], "definitions": "A level is the Fermi level at which two relaxed charges are equal in energy, whatever barrier lies between them. A vertical level keeps the atoms of its first charge, and has no attraction between electron and hole. Each method's edges are its own highest filled and lowest empty levels of the same cell with nothing added. They can be tail states, and they and the film's own traps can lie on the miscoordinated atoms that a fast quench leaves. U is the level at which a charge gains an electron less that at which it loses one. It is given only at sites where every carrier is on or beside the defect, and the spin on the As changes in both steps with no bond between anions made or broken, so its mean needn't be the difference of the mean levels. A carrier counts as spread if under about half of it lies in a sphere of 15 atoms' volume. So small a cell can't hold a shallow, hydrogen-like state. A state with no unpaired electron is spin-restricted. Each method has its own state of each charge, which is the lowest that it found, except that one with a spread carrier has to be 0.7 eV lower to count, and one with a carrier trapped elsewhere 0.5 eV. Charges that weren't tried can be lower, as the film itself can trap further carriers. A bond is any contact within 0.45 Å of the covalent radii's sum that no third atom bridges at over 80°. Formation energies have the Fermi level at the method's own valence edge, and exchange atoms with black As and Si. They leave out what the glass itself gained, where undoing the defect shows a gain. If the As held all the change, its formal valence would be the charge plus 4. An atom's spin or share is that in its Voronoi cell.", "charges_tried": ["+1", "0", "−1"], "site": "5 of 6", "place_angstrom": [9.67, 10.0, 8.05], "bonds_of_the_Si_that_was_there_in_r2scan": "O at 1.59, O at 1.62, O at 1.64, N at 1.70 Å", "the_host_cells_atoms_by_number_of_bonds_in_r2scan": {"N": {"2": 1, "3": 19}, "O": {"2": 49, "3": 1}, "Si": {"4": 40}}, "structure_before_relaxing_made_from_the_r2scan_host": {"lattice_angstrom": [[11.436, -0.091, 0.064], [-0.092, 11.406, 0.148], [0.065, 0.148, 11.152]], "positions_angstrom": {"N1": [10.45, 8.49, 7.92], "N2": [9.74, 11.21, 1.17], "N3": [2.96, 6.52, 1.05], "N4": [5.6, 7.33, 1.32], "N5": [2.16, 5.39, 9.82], "N6": [3.51, 3.82, 0.92], "N7": [4.33, 5.38, 3.16], "N8": [11.22, 1.05, 9.98], "N9": [2.45, 9.31, 1.1], "N10": [0.33, 5.61, 5.06], "N11": [7.03, 7.51, 9.93], "N12": [4.31, 1.19, 1.29], "N13": [8.2, 6.93, 7.5], "N14": [7.2, 0.73, 1.1], "N15": [5.28, 9.98, 1.99], "N16": [6.26, 11.31, 6.02], "N17": [2.19, 2.65, 9.19], "N18": [9.1, 6.66, 4.91], "N19": [1.09, 6.95, 7.54], "N20": [9.8, 6.37, 9.81], "O21": [4.19, 5.6, 5.84], "O22": [6.23, 3.07, 0.58], "O23": [2.22, 8.06, 9.94], "O24": [4.86, 5.73, 10.52], "O25": [0.94, 4.33, 7.57], "O26": [7.29, 8.11, 3.23], "O27": [6.69, 2.39, 7.07], "O28": [11.41, 8.08, 5.4], "O29": [8.11, 5.45, 2.86], "O30": [5.93, 6.0, 7.82], "O31": [3.61, 6.83, 8.09], "O32": [10.62, 11.05, 7.28], "O33": [7.74, 1.95, 4.75], "O34": [1.38, 9.65, 6.94], "O35": [5.77, 0.77, 3.4], "O36": [5.89, 3.79, 4.95], "O37": [8.21, 4.31, 6.11], "O38": [3.22, 10.98, 3.24], "O39": [0.96, 0.05, 1.4], "O40": [11.27, 3.72, 9.96], "O41": [10.38, 4.05, 3.48], "O42": [2.35, 0.18, 10.29], "O43": [8.47, 3.08, 1.95], "O44": [10.83, 7.11, 2.96], "O45": [11.01, 2.24, 1.1], "O46": [3.73, 8.16, 3.11], "O47": [1.71, 4.38, 3.02], "O48": [0.44, 7.33, 0.61], "O49": [10.23, 5.76, 7.17], "O50": [0.22, 10.03, 10.8], "O51": [4.71, 2.51, 9.94], "O52": [1.6, 0.58, 7.84], "O53": [6.08, 8.7, 7.55], "O54": [3.87, 2.71, 3.37], "O55": [4.31, 1.54, 7.54], "O56": [10.2, 5.16, 1.26], "O57": [7.99, 11.05, 3.52], "O58": [0.58, 2.87, 4.9], "O59": [8.27, 10.01, 7.29], "O60": [7.67, 9.54, 1.24], "O61": [1.11, 0.33, 5.26], "O62": [4.05, 4.14, 7.96], "O63": [9.16, 7.47, 0.86], "O64": [9.38, 10.39, 9.61], "O65": [6.46, 6.28, 4.73], "O66": [7.49, 5.68, 11.44], "O67": [6.15, 11.28, 8.44], "O68": [10.83, 0.9, 3.4], "O69": [8.9, 2.52, 10.7], "O70": [1.83, 1.58, 3.05], "Si71": [0.71, 1.43, 4.19], "Si72": [5.82, 1.01, 7.18], "Si73": [3.29, 4.06, 2.65], "Si74": [7.16, 3.13, 5.7], "Si75": [1.98, 7.77, 0.42], "Si76": [6.14, 6.56, 11.08], "Si77": [6.46, 8.71, 1.93], "Si78": [10.53, 6.76, 1.38], "Si79": [0.43, 4.24, 4.03], "Si80": [8.2, 10.95, 1.85], "Si81": [5.21, 5.24, 4.64], "Si82": [10.77, 6.86, 4.54], "Si83": [0.43, 5.59, 6.76], "Si84": [7.76, 6.69, 3.84], "Si85": [3.83, 2.69, 8.61], "Si86": [10.4, 10.98, 10.72], "Si87": [9.7, 7.01, 8.34], "Si88": [2.21, 6.85, 8.86], "Si89": [10.54, 2.49, 10.7], "Si90": [0.77, 11.15, 6.87], "Si91": [4.67, 2.62, 0.38], "Si92": [5.69, 0.29, 1.81], "Si93": [3.62, 9.64, 2.38], "Si94": [8.71, 5.83, 6.33], "Si95": [0.4, 8.38, 6.9], "Si96": [3.38, 1.22, 2.77], "Si97": [1.27, 4.06, 9.17], "Si98": [7.68, 2.35, 0.74], "Si99": [6.68, 10.19, 7.3], "Si100": [4.44, 5.62, 7.44], "Si101": [7.05, 0.5, 4.37], "Si102": [8.53, 6.79, 10.74], "Si103": [6.75, 7.35, 8.24], "Si104": [4.18, 6.84, 2.22], "Si105": [1.48, 10.52, 0.4], "Si106": [1.43, 1.13, 9.33], "Si107": [9.27, 4.42, 2.36], "Si108": [3.35, 5.38, 11.11], "Si109": [11.04, 0.76, 1.8], "As110": [9.67, 10.0, 8.05]}}, "gap_in_hse06_ev": 5.08, "gap_in_r2scan_ev": 4.14, "levels": [{"charges": "+1/0", "above_valence_edge_in_hse06_ev": 1.8, "below_conduction_edge_in_hse06_ev": 3.28, "above_valence_edge_in_r2scan_ev": 0.99}, {"charges": "0/−1", "above_valence_edge_in_hse06_ev": 1.37, "below_conduction_edge_in_hse06_ev": 3.72, "above_valence_edge_in_r2scan_ev": 0.73}, {"charges": "+1/−1", "above_valence_edge_in_hse06_ev": 1.58, "below_conduction_edge_in_hse06_ev": 3.5, "above_valence_edge_in_r2scan_ev": 0.86}], "vertical_levels": [{"from_charge": "+1", "to_charge": "0", "above_valence_edge_in_hse06_ev": 4.44, "below_conduction_edge_in_hse06_ev": 0.64}, {"from_charge": "0", "to_charge": "+1", "above_valence_edge_in_hse06_ev": -0.63, "below_conduction_edge_in_hse06_ev": 5.72, "notes_on_hse06": ["Here it lies within the valence band."]}, {"from_charge": "0", "to_charge": "−1", "above_valence_edge_in_hse06_ev": 3.5, "below_conduction_edge_in_hse06_ev": 1.58}], "u_by_charge_in_hse06_ev": {"0": -0.43}, "states_in_hse06": [{"charge": "+1", "unpaired_electrons": 0, "lowest_of_the_charges_tried_at_fermi_levels": "below 1.58 eV", "formation_energy_in_r2scan_ev": 5.45, "correction_included_in_hse06_ev": 0.44, "bonds_of_the_added_As": "O at 1.66, O at 1.68, O at 1.70, N at 1.72 Å", "unpaired_electrons_tried_in_either_method": [0], "starts": {"HSE06": 1, "r²SCAN": 13}, "largest_force_ev_per_angstrom": 0.012}, {"charge": "0", "unpaired_electrons": 1, "carriers": "on or beside the defect", "formation_energy_in_r2scan_ev": 6.44, "bonds_of_the_added_As": "O at 1.71, N at 1.80, O at 1.85, O at 1.90 Å", "atoms_with_most_spin": [{"atom": "As110", "spin": 0.38}, {"atom": "O64", "spin": 0.26, "from_the_added_atom_angstrom": 1.9, "bonds": "Si at 1.62, As at 1.90 Å"}, {"atom": "O32", "spin": 0.23, "from_the_added_atom_angstrom": 1.9, "bonds": "Si at 1.63, As at 1.85 Å"}], "unpaired_electrons_tried_in_either_method": [1], "starts": {"HSE06": 1, "r²SCAN": 15}, "largest_force_ev_per_angstrom": 0.012, "relaxed_positions_of_atoms_that_moved_over_0.15_angstrom": {"O32": [10.7, 10.87, 6.51], "O34": [1.51, 9.62, 6.81], "O52": [1.33, 0.51, 7.77], "O61": [1.51, 0.42, 5.14], "O64": [9.22, 10.26, 9.81], "O70": [1.84, 1.66, 2.87], "Si90": [0.88, 11.1, 6.61], "As110": [9.83, 10.21, 8.01]}}, {"charge": "−1", "unpaired_electrons": 0, "carriers": "on or beside the defect", "lowest_of_the_charges_tried_at_fermi_levels": "above 1.58 eV", "formation_energy_in_r2scan_ev": 7.17, "correction_included_in_hse06_ev": 0.21, "bonds_of_the_added_As": "O at 1.75, O at 1.82, N at 1.85 Å", "unpaired_electrons_tried_in_either_method": [0, 2], "starts": {"HSE06": 1, "r²SCAN": 20}, "largest_force_ev_per_angstrom": 0.039, "relaxed_positions_of_atoms_that_moved_over_0.15_angstrom": {"N1": [10.57, 8.68, 7.83], "N17": [2.12, 2.58, 9.05], "N20": [9.83, 6.59, 9.76], "O32": [11.33, 11.59, 5.79], "O34": [1.55, 9.7, 6.61], "O52": [1.38, 0.34, 7.85], "O61": [2.24, 0.77, 5.27], "O64": [9.32, 10.28, 9.77], "Si71": [0.75, 1.3, 4.41], "Si87": [9.74, 7.22, 8.28], "Si90": [1.29, 11.3, 6.47], "Si95": [0.5, 8.49, 6.78], "As110": [9.85, 10.38, 8.03]}}], "notes_on_the_results": {"warnings": ["HSE06 often shares a hole between two O in silica, as at five of our six sites of Al there, where spin resonance finds it on one."]}}